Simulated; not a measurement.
{"formula": "Ag2HgSiSe2S2", "space_group": "C2", "property": "relaxed structure and formation energy", "method": {"name": "r²SCAN", "program": "dft", "known_error": "On compounds other than oxides and halides in our tests, it missed measured formation enthalpies by 0.06 eV per atom and volumes by 1.6% on average. Its competing phases and elements may have used any of our builds. Put on one zero, their energies agreed within 0.13 meV per atom in nine of ten, but about one magnetic run in fifty ended in another state."}, "notes": ["The values with spin–orbit coupling rest on a further run, with no atom moved. All the others leave it out.", "The hull is built from a list of measured and predicted phases of these elements, in the same method. Most of those were relaxed by a learned potential and then loosely by DFT, which in a few left the potential's cell as it was.", "In our tests the cohesive energies of 22 transition metals missed by 0.4 eV per atom on average, and a compound carries its elements' errors in proportion.", "The formation energy is relative to fcc Ag, solid Hg, diamond Si, trigonal Se and orthorhombic S₈.", "Our list of phases has no other structure of this formula, so none was compared.", "r²SCAN puts Cu's and Ag's filled d levels too high, so such a compound's gap is typically 0.6 to 1.1 eV too narrow, and can close."], "caution": "Some of these results are doubtful; see the notes after them.", "structure": {"cell": {"a": 13.01, "b": 5.686, "c": 5.719, "beta": 115.34}, "sites": [["Ag", "4c", 0.2474, 0, 0.2932], ["Hg", "2a", 0, 0.567, 0], ["Si", "2b", 0, 0.0476, 0.5], ["Se", "4c", 0.1254, 0.8135, 0.8263], ["S", "4c", 0.1044, 0.2489, 0.3724]], "relaxed_in": "r²SCAN", "before_relaxation": {"source": "a calculated one from the Open Quantum Materials Database", "space_group": "C2", "cell": {"a": 13.128, "b": 5.789, "c": 5.802, "beta": 116.11}, "sites": [["Ag", "4c", 0.2497, 0, 0.2848], ["Hg", "2a", 0, 0.5153, 0], ["Si", "2b", 0, 0.0168, 0.5], ["Se", "4c", 0.1229, 0.7878, 0.8373], ["S", "4c", 0.1085, 0.2213, 0.39]]}}, "values": {"formation_energy_eV_per_atom": -0.367, "energy_above_hull_meV_per_atom": 37, "cohesive_energy_eV_per_atom": 3.1, "band_gap_eV": 0.65, "gap_is_direct": false, "least_direct_gap_eV": 0.82, "density_g_per_cm3": 5.79, "volume_Å3_per_atom": 23.9, "magnetic_order": "none", "formation_energy_with_spin_orbit_eV_per_atom": -0.367, "band_gap_with_spin_orbit_eV": 0.62, "least_direct_gap_with_spin_orbit_eV": 0.79, "dimensions_of_bonding": 3, "is_polar": true, "nearest_neighbours_Å": {"Si–S": 2.13, "Si–Se": 2.3, "Ag–S": 2.5, "Hg–Se": 2.65}, "neighbours": {"Ag": "2 S at 2.50 and 2.53 Å and 2 Se at 2.67 and 2.71 Å [AgS₂Se₂, with angles of 100 to 125°]", "Hg": "2 Se at 2.65 Å and 2 S at 2.68 Å [HgSe₂S₂ tetrahedron, angles 95 to 118°]", "Si": "2 S at 2.13 Å and 2 Se at 2.30 Å [SiS₂Se₂ tetrahedron, angles 105 to 115°]", "Se": "1 Si at 2.30 Å, 1 Hg at 2.65 Å and 2 Ag at 2.67 and 2.71 Å", "S": "1 Si at 2.13 Å, 2 Ag at 2.50 and 2.53 Å and 1 Hg at 2.68 Å"}, "shortest_distances_of_other_pairs_Å": {"Ag–Ag": 3.68, "Ag–Hg": 3.82, "Ag–Si": 3.88, "Hg–Si": 3.96}, "lowest_mixture_of_other_formulas": [{"formula": "Ag8SiSe6", "space_group": "Pmn2_1", "share_of_atoms": 0.312, "formation_energy_eV_per_atom": -0.249, "structure_is_from": "Alexandria"}, {"formula": "HgSe", "space_group": "P3_221", "share_of_atoms": 0.25, "formation_energy_eV_per_atom": -0.261, "structure_is_from": "the Materials Project"}, {"formula": "SiS2", "space_group": "Ibam", "share_of_atoms": 0.237, "formation_energy_eV_per_atom": -0.759, "structure_is_from": "the Materials Project"}, {"formula": "Ag10Si3S11", "space_group": "P-1", "share_of_atoms": 0.2, "formation_energy_eV_per_atom": -0.4, "structure_is_from": "the Materials Project"}], "energy_above_that_mixture_meV_per_atom": 37}, "notes_on_the_results": {"notes": ["DFT reaches this structure both by itself and after a learned potential has taken the relaxation's first steps. No distortion of lower symmetry was looked for, except any that an order of spins or orbitals brings, so the crystal may be unstable against one.", "With a gap as narrow as this crystal's, r²SCAN can put the wrong valley lowest, as it does in Ge.", "Through its 2 Se and 2 S, Ag shares corners with 4 Ag (Ag–S/Se–Ag 94 to 110°), 4 Hg and 4 Si. Through its 2 Se and 2 S, Hg shares corners with 8 Ag and 4 Si. Through its 2 Se and 2 S, Si shares corners with 8 Ag and 4 Hg.", "The HgSe in the mixture lies 5 meV per atom below its usual form, which is in space group F-43m (COD 9000047).", "No moments survive from a start with parallel spins.", "The band gap is indirect, from a point near k = (0, 0.44, 0.5) to Γ. The least direct gap lies at Γ. Here k is in the reciprocal axes of the conventional cell."]}, "run_times": {"relaxation_and_ground_state": ["The learned potential PET-MAD, first guess at the structure, which DFT may not use (8 atoms): 16 s on 4 vCPUs (Intel Xeon).", "r²SCAN single point, 6 runs (8 atoms): from 12 s (48 k-points, spin-polarised) to 29 s (256 k-points) on 4 vCPUs (AMD EPYC), summing to 1.8 min.", "r²SCAN relaxation (8 atoms, 96 k-points, 6 steps): 12 s on 16 vCPUs (AMD EPYC).", "r²SCAN relaxation (8 atoms, 48 k-points, 5 steps): 14 s on 4 vCPUs (AMD EPYC).", "r²SCAN single point with band energies (8 atoms, 128 k-points, bands at 173 k-points): 11 s on 16 vCPUs (AMD EPYC).", "r²SCAN single point with band energies (8 atoms, 128 k-points, bands at 13 k-points): 18 s on 4 vCPUs (AMD EPYC).", "r²SCAN+SOC single point with band energies (8 atoms, 60 k-points, bands at 9 k-points): 14 s on 16 vCPUs (AMD EPYC).", "Together these used 20 vCPU-minutes."]}}